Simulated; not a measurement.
{"series": "Core levels after a step on amorphous SiO₂ with 4.1 OH per nm²: a precursor of Si binds at O–H and loses NMe₂ as HNMe₂", "what_changes": "the rest of the precursor", "about": "These values are gathered from the members' own records, and the series may have further members that aren't given here. A pair of members is compared in the methods that have both. The methods disagree on it if two put it in opposite orders, each by more than any stated margin, and it's otherwise too close to tell if one is within that margin. Signs are counted likewise. A percentage is null where the mean size is within the margin. Agreement between methods doesn't show that they're right.", "quantities": [{"quantity": "Si 2p3/2 binding energy from the clean face's vacuum level, in eV", "methods_and_checks": ["Plane-wave PAW DFT in VASP 6.6.1, as the difference of total energies with and without a core hole, corrected on a surface for the hole's periodic images. Each functional takes the same structure, which r²SCAN+rVV10 in our DFT code relaxed, mostly from a learned potential's proposal. Each element's binding energies are tied to one measured line, so the functionals' agreement on their size shows little, and it's their changes between members that test them. The runs have a frozen core, and on our test molecules r²SCAN's 2p shifts of Al, Si, P and S were on average 6 to 7% larger than all-electron PySCF's, by up to 0.6 eV, and some metals' were off by as large a share or more. A small shift whose initial- and final-state parts nearly cancel can be off by a larger one. A member with unlike atoms of an element gives the sort that its note names. Unless the quantity names an element, that atom can be of another element from one member to the next, as the one that binds comes first. Outside metals each face has its own zero, its vacuum level, so a change of binding energy between faces includes that of their potentials, and spectra wouldn't show it as it stands. Members can differ in their site and coverage, and their own records have the known errors."], "members": [{"member": "SiH(NMe₂)₃", "note": "2p3/2 of Si in C4H13N2Si, bonded to H and 2 N, and to O of the surface; its sort is unchecked against measurements", "r²SCAN": 107.25, "HSE06": 107.3, "PBEsol": 107.11}, {"member": "SiMe₂(NMe₂)₂", "note": "2p3/2 of Si in C4H12NSi, bonded to N and 2 C, and to O of the surface; its own record has a doubt; its sort is unchecked against measurements", "r²SCAN": 107.15, "HSE06": 107.18, "PBEsol": 107.06}], "agreement": {"margin": 0.1, "all methods": {"on_each_member's_sign": {"agree": 2, "disagree": 0}, "on_each_pair's_order": {"agree": 0, "disagree": 0, "too_close_to_tell": 1}}, "HSE06 against r²SCAN": {"on_each_member's_sign": {"agree": 2, "disagree": 0}, "on_each_pair's_order": {"agree": 0, "disagree": 0, "too_close_to_tell": 1}, "mean_difference": 0.04, "mean_absolute_difference_as_percent_of_the_mean_size": 0.0, "mean_absolute_difference_in_changes_between_members_as_percent_of_their_mean_size": null}, "PBEsol against r²SCAN": {"on_each_member's_sign": {"agree": 2, "disagree": 0}, "on_each_pair's_order": {"agree": 0, "disagree": 0, "too_close_to_tell": 1}, "mean_difference": -0.115, "mean_absolute_difference_as_percent_of_the_mean_size": 0.1, "mean_absolute_difference_in_changes_between_members_as_percent_of_their_mean_size": null}}}, {"quantity": "N 1s binding energy from the clean face's vacuum level, in eV", "methods_and_checks": ["Plane-wave PAW DFT in VASP 6.6.1, as the difference of total energies with and without a core hole, corrected on a surface for the hole's periodic images. Each functional takes the same structure, which r²SCAN+rVV10 in our DFT code relaxed, mostly from a learned potential's proposal. Each element's binding energies are tied to one measured line, so the functionals' agreement on their size shows little, and it's their changes between members that test them. The runs have a frozen core, and on our test molecules r²SCAN's 2p shifts of Al, Si, P and S were on average 6 to 7% larger than all-electron PySCF's, by up to 0.6 eV, and some metals' were off by as large a share or more. A small shift whose initial- and final-state parts nearly cancel can be off by a larger one. A member with unlike atoms of an element gives the sort that its note names. Unless the quantity names an element, that atom can be of another element from one member to the next, as the one that binds comes first. Outside metals each face has its own zero, its vacuum level, so a change of binding energy between faces includes that of their potentials, and spectra wouldn't show it as it stands. Members can differ in their site and coverage, and their own records have the known errors."], "members": [{"member": "SiH(NMe₂)₃", "note": "1s of N in C4H13N2Si, bonded to 2 C and Si; the mean of 1 at 404.12 and 1 at 404.62 in r²SCAN; its sort is unchecked against measurements", "r²SCAN": 404.37, "HSE06": 404.42, "PBEsol": 404.48}, {"member": "SiMe₂(NMe₂)₂", "note": "1s of N in C4H12NSi, bonded to 2 C and Si; its own record has a doubt; its sort is unchecked against measurements", "r²SCAN": 404.63, "HSE06": 404.66, "PBEsol": 404.75}], "agreement": {"margin": 0.1, "all methods": {"on_each_member's_sign": {"agree": 2, "disagree": 0}, "on_each_pair's_order": {"agree": 1, "disagree": 0}}, "HSE06 against r²SCAN": {"on_each_member's_sign": {"agree": 2, "disagree": 0}, "on_each_pair's_order": {"agree": 1, "disagree": 0}, "mean_difference": 0.04, "mean_absolute_difference_as_percent_of_the_mean_size": 0.0, "mean_absolute_difference_in_changes_between_members_as_percent_of_their_mean_size": 7.7}, "PBEsol against r²SCAN": {"on_each_member's_sign": {"agree": 2, "disagree": 0}, "on_each_pair's_order": {"agree": 1, "disagree": 0}, "mean_difference": 0.115, "mean_absolute_difference_as_percent_of_the_mean_size": 0.0, "mean_absolute_difference_in_changes_between_members_as_percent_of_their_mean_size": 3.8}}}, {"quantity": "C 1s binding energy from the clean face's vacuum level, in eV", "methods_and_checks": ["Plane-wave PAW DFT in VASP 6.6.1, as the difference of total energies with and without a core hole, corrected on a surface for the hole's periodic images. Each functional takes the same structure, which r²SCAN+rVV10 in our DFT code relaxed, mostly from a learned potential's proposal. Each element's binding energies are tied to one measured line, so the functionals' agreement on their size shows little, and it's their changes between members that test them. The runs have a frozen core, and on our test molecules r²SCAN's 2p shifts of Al, Si, P and S were on average 6 to 7% larger than all-electron PySCF's, by up to 0.6 eV, and some metals' were off by as large a share or more. A small shift whose initial- and final-state parts nearly cancel can be off by a larger one. A member with unlike atoms of an element gives the sort that its note names. Unless the quantity names an element, that atom can be of another element from one member to the next, as the one that binds comes first. Outside metals each face has its own zero, its vacuum level, so a change of binding energy between faces includes that of their potentials, and spectra wouldn't show it as it stands. Members can differ in their site and coverage, and their own records have the known errors."], "members": [{"member": "SiH(NMe₂)₃", "note": "1s of C in C4H13N2Si, bonded to 3 H and N; its sort is unchecked against measurements", "r²SCAN": 291.3, "HSE06": 291.31, "PBEsol": 291.23}, {"member": "SiMe₂(NMe₂)₂", "note": "1s of C in C4H12NSi, bonded to 3 H and N; its own record has a doubt; its sort is unchecked against measurements", "r²SCAN": 291.25, "HSE06": 291.27, "PBEsol": 291.17}], "agreement": {"margin": 0.1, "all methods": {"on_each_member's_sign": {"agree": 2, "disagree": 0}, "on_each_pair's_order": {"agree": 0, "disagree": 0, "too_close_to_tell": 1}}, "HSE06 against r²SCAN": {"on_each_member's_sign": {"agree": 2, "disagree": 0}, "on_each_pair's_order": {"agree": 0, "disagree": 0, "too_close_to_tell": 1}, "mean_difference": 0.015, "mean_absolute_difference_as_percent_of_the_mean_size": 0.0, "mean_absolute_difference_in_changes_between_members_as_percent_of_their_mean_size": null}, "PBEsol against r²SCAN": {"on_each_member's_sign": {"agree": 2, "disagree": 0}, "on_each_pair's_order": {"agree": 0, "disagree": 0, "too_close_to_tell": 1}, "mean_difference": -0.075, "mean_absolute_difference_as_percent_of_the_mean_size": 0.0, "mean_absolute_difference_in_changes_between_members_as_percent_of_their_mean_size": null}}}, {"quantity": "shift from the substrate's own line, of a surface atom that the species has changed, in eV", "methods_and_checks": ["Plane-wave PAW DFT in VASP 6.6.1, as the difference of total energies with and without a core hole, corrected on a surface for the hole's periodic images. Each functional takes the same structure, which r²SCAN+rVV10 in our DFT code relaxed, mostly from a learned potential's proposal. Each element's binding energies are tied to one measured line, so the functionals' agreement on their size shows little, and it's their changes between members that test them. The runs have a frozen core, and on our test molecules r²SCAN's 2p shifts of Al, Si, P and S were on average 6 to 7% larger than all-electron PySCF's, by up to 0.6 eV, and some metals' were off by as large a share or more. A small shift whose initial- and final-state parts nearly cancel can be off by a larger one. A member with unlike atoms of an element gives the sort that its note names. Unless the quantity names an element, that atom can be of another element from one member to the next, as the one that binds comes first. Outside metals each face has its own zero, its vacuum level, so a change of binding energy between faces includes that of their potentials, and spectra wouldn't show it as it stands. Members can differ in their site and coverage, and their own records have the known errors."], "members": [{"member": "SiH(NMe₂)₃", "note": "1s of surface O bonded to Si, and to Si of the species; its sort is unchecked against measurements", "r²SCAN": -0.18, "HSE06": -0.18, "PBEsol": -0.14}, {"member": "SiMe₂(NMe₂)₂", "note": "1s of surface O bonded to Si, and to Si of the species; its own record has a doubt; its sort is unchecked against measurements", "r²SCAN": -0.29, "HSE06": -0.3, "PBEsol": -0.25}], "agreement": {"margin": 0.1, "all methods": {"on_each_member's_sign": {"agree": 2, "disagree": 0}, "on_each_pair's_order": {"agree": 1, "disagree": 0}}, "HSE06 against r²SCAN": {"on_each_member's_sign": {"agree": 2, "disagree": 0}, "on_each_pair's_order": {"agree": 1, "disagree": 0}, "mean_difference": -0.005, "mean_absolute_difference_as_percent_of_the_mean_size": 2.1, "mean_absolute_difference_in_changes_between_members_as_percent_of_their_mean_size": 9.1}, "PBEsol against r²SCAN": {"on_each_member's_sign": {"agree": 2, "disagree": 0}, "on_each_pair's_order": {"agree": 1, "disagree": 0}, "mean_difference": 0.04, "mean_absolute_difference_as_percent_of_the_mean_size": 17.0, "mean_absolute_difference_in_changes_between_members_as_percent_of_their_mean_size": 0.0}}}]}